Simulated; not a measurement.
{"formula": "Na2YPuO4", "space_group": "P2/m", "property": "magnetic ground state among collinear orders", "method": {"name": "r²SCAN+U (U = 1 eV on Pu)", "program": "dft", "known_error": "Our tests don't give its error for the magnetic order of a compound of Np or Pu, and it can choose the wrong order, or give one to a crystal that really has none."}, "notes": ["The moments are spins alone, and a site's is that within a sphere whose radius is about 0.4 of its atom's shortest bond.", "A label such as O2 counts that element's sites, in the structure's order.", "The values with spin–orbit coupling rest on a further run, with no atom moved and the spins started along c. All the others leave it out. A small change in an actinide's spin doesn't show that the coupling matters little.", "The moments on plutonium are the spins alone, without the orbital moment, which opposes the spin and is usually as large or larger. The real moments on plutonium, and their order, may be quite different, or they may vanish. With five 5f electrons plutonium's real moment is about 1 μB at most, and with six it is zero, so a larger spin here doesn't mean a larger real moment.", "With spin–orbit coupling a gap in r²SCAN+U is usually too narrow, so it needn't be nearer the real one than the gap without."], "caution": "Some of these results are doubtful; see the notes after them.", "values": {"magnetic_order": "antiferromagnetic", "kind_of_order_is_decided_in_this_method": true, "net_moment_μB_per_formula_unit": 0.0, "site_moments_μB": {"Pu": [4.39, -4.39], "O2": [0.03, -0.03]}, "with_spin_orbit": {"sizes_of_spin_moments_μB": {"Pu": 4.23}}, "without_it_on_the_same_k_points": {"sizes_of_spin_moments_μB": {"Pu": 4.39}}, "list_of_orders": [{"order": "the ground state's order (spins opposed in none of the Pu–Pu pairs at 3.45 Å, all at 5.89 Å and all at 6.06 Å)", "energy_meV_per_magnetic_atom": -1.4}, {"order": "spins opposed in none of the Pu–Pu pairs at 3.45 Å, none at 5.89 Å and all at 6.06 Å", "energy_meV_per_magnetic_atom": -1.2}, {"order": "spins opposed in half of the Pu–Pu pairs at 3.45 Å, all at 5.89 Å and all at 6.06 Å", "energy_meV_per_magnetic_atom": -0.2}, {"order": "parallel spins", "energy_meV_per_magnetic_atom": 0}, {"order": "spins opposed in all of the Pu–Pu pairs at 3.45 Å, all at 5.89 Å and all at 6.06 Å", "energy_meV_per_magnetic_atom": 0.7}]}, "structure": {"cell": {"a": 5.887, "b": 3.455, "c": 6.06, "beta": 110.35}, "sites": [["Na", "1a", 0, 0, 0], ["Na", "1f", 0, 0.5, 0.5], ["Y", "1e", 0.5, 0.5, 0], ["Pu", "1g", 0.5, 0, 0.5], ["O", "2m", 0.2853, 0, 0.7686], ["O", "2n", 0.2828, 0.5, 0.2493]], "relaxed_in": "r²SCAN+U (U = 1 eV on Pu)", "starting_structure": "a calculated one from the Alexandria database"}, "ground_state": {"method": "r²SCAN+U", "program": "dft", "energy_above_hull_meV_per_atom": 20}, "notes_on_the_results": {"notes": ["By their coarse meshes of k-points, the list's energies can be several meV off.", "Spins are parallel out to 3.45 Å, and opposed in all of the Pu–Pu pairs at 5.89 Å and in all at 6.06 Å. The spins form alternating (1 0 −1) layers, 4.9 Å apart.", "This is the lowest state found from nine collinear starts. The list's distances and energies, per Pu, are from rougher runs with fewer k-points, on the structure relaxed from parallel spins. With the full k-points, and relaxed only where that promised a gain, this state lies 1.2 meV per Pu below parallel spins. Relaxing this order promised next to no gain, so its structure is the one to which the parallel start relaxed. The list leaves out further states, from +0.1 up.", "The electrons with a U may settle in several states, and this is the lowest that a search found in this cell."]}}